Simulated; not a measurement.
{"formula": "MgAu2F8", "space_group": "C2/m", "property": "refractive index and optical absorption", "method": {"name": "r²SCAN+rVV10 by independent particles, moved to HSE06's gap, without excitons, local fields, phonons or spin–orbit coupling", "program": "dft", "known_error": "In our tests on 54 crystals with direct gaps over 1.2 eV, it missed the refractive index measured below the gap by 3% on average, while Abbe numbers were about a quarter too high, and absorption near the edge was often only half the measured."}, "notes": ["Local fields would lower the index and the absorption most for light polarised perpendicular to its layers. In our tests on four layered semiconductors, that index less the one within the layers was 0.2 to 0.6 too high, so a large birefringence may be half the real one, and a small one many times too small or of the wrong sign. If p, d or f levels of Au form a band edge, spin–orbit coupling mixes them, which can brighten a weak or forbidden transition, though not one that parity forbids, and can shrink the spread between polarisations.", "If this gap lies between the filled and the empty d levels of Au, excitations within that shell can absorb light far below it.", "The onsets share the error of HSE06's gap. In our one test on a compound with trivalent Cu, Ag or Au, the mixed-valent AgO, HSE06's gap was a few tenths of an eV narrower than the measured one, though it often overstates other metals' gaps between d levels.", "Coordinates of k are in the reciprocal axes of the conventional cell.", "The remaining notes are on the crystal's structure and ground state.", "In our tests on compounds of Rh, Ir, Pd, Pt or Au with oxygen or a halogen, the gap in r²SCAN+rVV10 was typically 30 to 50% narrower than HSE06's, which may itself be too wide."], "caution": "Some of these results are doubtful; see the notes after them.", "structure": {"cell": {"a": 8.841, "b": 6.432, "c": 5.321, "beta": 102.71}, "sites": [["Mg", "2a", 0, 0, 0], ["Au", "4i", 0.3515, 0, 0.7438], ["F", "4i", 0.1317, 0, 0.7485], ["F", "4i", 0.4323, 0, 0.2565], ["F", "8j", 0.1427, 0.1983, 0.2373]], "relaxed_in": "r²SCAN+rVV10", "starting_structure": "a calculated one from the Alexandria database"}, "values": {"refractive_index_at_long_wavelengths": 1.68, "electronic_permittivity": 2.82, "refractive_index_at_589_nm": 1.71, "refractive_index_at_589_nm_by_polarisation": {"perpendicular to the ab plane": 1.52, "along b": 1.77, "along a": 1.81}, "birefringence_at_long_wavelengths": 0.265, "birefringence_at_589_nm": 0.289, "abbe_number": 34, "onset_of_direct_absorption_at_1_per_μm_eV": 3.96, "onset_above_band_gap_eV": 0.28, "onset_of_direct_absorption_at_10_per_μm_eV": 5.99, "direct_absorption_at_589_nm_per_μm": 0, "efficiency_of_an_ideal_solar_cell_0.5_μm_thick_by_direct_absorption_percent": 0.2}, "ground_state": {"method": "r²SCAN+rVV10", "program": "dft", "energy_above_hull_meV_per_atom": 21, "magnetic_order": "none"}, "notes_on_the_results": {"notes": ["Every transition is moved up by 1.60 eV, which makes the least direct gap 3.76 eV, as in HSE06. The band gap in HSE06 is 3.68 eV, and without phonons nothing is absorbed between the two.", "The transition across r²SCAN+rVV10's least direct gap, at the zone-boundary point k = (1, 0, −0.5), is weak: its Kane energy 2|p|²/m is 0.05 eV, as a mean over polarisations. The first transition at that point whose mean Kane energy is 1 eV or more lies 2.99 eV higher.", "Some polarisation reaches 1 per μm at 3.79 eV, and at 4.23 eV all of them do, a spread of 0.45 eV. The first polarisation lies at 18° from c and the last at 47° from a, 73° apart.", "Up to 11 eV, the mean ε₂, smoothed by 0.1 eV, has peaks of 0.43 at 5.0 eV, 1.9 at 6.7 eV and 6.0 at 7.9 eV.", "Spin–orbit coupling, which is left out, narrows the least direct gap by 0.07 eV, and may move the onsets by as much.", "In hindsight, the test on AgO probably shows no error of HSE06's.", "The remaining notes are on the crystal's structure and ground state.", "The crystal lies 21 meV per atom above another structure of this formula, a measured one (COD 1510402) in space group P2_1/c."]}, "run_times": {"this_property": ["HSE06 single point with band energies (11 atoms, 75 k-points, bands at 6 k-points): 19 s on 16 vCPUs (AMD EPYC).", "r²SCAN+rVV10 single point with independent-particle optics, 2 runs (11 atoms, 135 k-points): 17 s (1 k-point for the optics, 17 empty bands) and 4.8 min (33 empty bands, k·p interpolation between the k-points) on 4 vCPUs (AMD EPYC).", "Together these used 25 vCPU-minutes."]}}